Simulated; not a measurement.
{"formula": "CeNpAsO", "space_group": "P2_1", "property": "electric field gradients and quadrupole couplings", "method": {"name": "r²SCAN+rVV10", "program": "dft", "known_error": "In our tests on 74 crystals, none a known magnet or with a U, 83 quadrupole couplings lay typically 10% from the measured ones, but small ones can be far off, and in four salts with nearly degenerate d orbitals Fe's Mössbauer splittings were mostly 1.6 to 3 times too large."}, "notes": ["The gradients are for atoms at rest. Vzz is the tensor's principal value of largest size. A coupling is the size of eQVzz/h, for the isotope's tabulated quadrupole moment Q (Stone, IAEA, INDC(NDS)-0833, 2021).", "Spin–orbit coupling is left out, which can move the gradients at and beside Ce and Np. In our tests it moved some heavy elements' by next to nothing, and Bi's in Bi₂Se₃ by over half.", "The gradients are those of the magnetic state, whose order, uneven filling of the orbitals or slight distortion can give a site a gradient or an asymmetry that the structure's symmetry forbids. Where it makes a site's atoms differ, the largest is given. An NQR line leaves out the hyperfine field of that order, which would split it.", "The remaining notes are on the crystal's structure and ground state.", "The crystal's relaxation began in space group Pmc2_1 with 8 atoms in the primitive cell, and didn't keep that symmetry.", "r²SCAN leaves the 4f electron of trivalent Ce at the Fermi level, which can make an insulator a metal. A partly filled 4f shell has several states in r²SCAN, and a calculation can end in one that is up to 0.1 eV per atom above the lowest.", "A partly filled 5f shell has several states in r²SCAN, and a calculation can end in one that is up to 0.1 eV per atom above the lowest, with another gap and another ranking of the magnetic orders. In our tests, r²SCAN's volumes for metals with moments on uranium, plutonium or americium ran from 6% too small to 15% too large. An order of the 5f electrons can distort a crystal far more here than it really does: in our tests it strained a cubic one by 3.5%.", "The ground state's moments on neptunium are the spins alone, without the orbital moments that spin–orbit coupling brings. The real moments on neptunium, and their order, may be quite different, and in many such metals they vanish.", "DFT can miss strong correlation in the 5f bands of neptunium, so the real states at the Fermi level may be quite different.", "r²SCAN+rVV10 can give a metal moments that are too large, or that the real one lacks, and can choose the wrong order."], "caution": "Some of these results are doubtful; see the notes after them.", "values": {"sites": {"Ce": {"Vzz_1e21_V_per_m2": null}, "Np": {"Vzz_1e21_V_per_m2": null}, "As": {"Vzz_1e21_V_per_m2": 3.3, "asymmetry": 0.81, "Vzz_axis": "at 77° to its shortest bond (to Np)", "isotope": "75As", "quadrupole_coupling_size_MHz": 24.8, "highest_NQR_line_MHz": 13.7}, "O": {"Vzz_1e21_V_per_m2": -0.76, "asymmetry": 0.91, "isotope": "17O", "quadrupole_coupling_size_MHz": 0.467, "highest_NQR_line_MHz": 0.126}}}, "structure": {"cell": {"a": 4.064, "b": 6.104, "c": 7.974, "beta": 104.26}, "sites": [["Ce", "2a", 0.1725, 0, 0.3385], ["Np", "2a", 0.435, 0.934, 0.8873], ["As", "2a", 0.1887, 0.5001, 0.3703], ["O", "2a", 0.4174, 0.575, 0.8364]], "relaxed_in": "r²SCAN+rVV10", "starting_structure": "a calculated one from the Open Quantum Materials Database"}, "ground_state": {"method": "r²SCAN+rVV10", "program": "dft", "energy_above_hull_meV_per_atom": 163, "magnetic_order": "ferromagnetic"}, "notes_on_the_results": {"notes": ["In 10²¹ V/m², Vzz comes out as +8.07 (asymmetry 0.74) at Ce and −48.2 (asymmetry 0.32) at Np. That isn't given as a value, since the f shell may be partly filled, and this calculation can't be relied on for which of its orbitals are filled.", "By Löwdin's projections, As's p orbital along the axis of Vzz holds 1.29 electrons, and the two across it 1.29 each on average. These counts move charge from anions to cations, so they compare only between sites with like neighbours, and to about 0.03 electron. In our tests an imbalance of under 0.2 electron followed the gradient poorly.", "At O, a coarser mesh of k-points may change the gradient by up to a quarter, or by 0.04 × 10²¹ V/m² where it is small.", "Where the asymmetry is near 1, Vzz's sign and axis say little.", "The remaining notes are on the crystal's structure and ground state.", "Relaxing the crystal in its magnetic order failed or led to another order, so its structure is not its own minimum."]}, "run_times": {"this_property": ["r²SCAN+rVV10 single point with electric field gradients, with its SCF unconverged, 8 runs (16 atoms, spin-polarised): from 17 min (240 k-points) to 91 min (480 k-points) on 16 vCPUs (Intel Xeon), summing to 5.8 h.", "r²SCAN+rVV10 single point with electric field gradients, 4 runs (16 atoms, spin-polarised): from 27 min (240 k-points) to 67 min (480 k-points) on 32 vCPUs (Intel Xeon), summing to 2.9 h.", "r²SCAN+rVV10 single point (16 atoms, 240 k-points, spin-polarised): 27 min on 32 vCPUs (Intel Xeon).", "Together these used 201 vCPU-hours."]}}